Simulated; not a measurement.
{"formula": "Ca2Si", "space_group": "P6_3/mmc", "property": "Bader charges", "method": {"name": "r²SCAN, with Bader's analysis of the density", "program": "our DFT code", "known_error": "In our tests on over 100 crystals, our DFT code's and VASP's mean charges of an element differed by 0.01 e in the median, and by about 0.3 e at most, in perchlorates, where our DFT code's match a calculation with all the electrons."}, "notes": ["A Bader charge is not an oxidation state: in a salt it's usually smaller, and in an alloy it also counts how the atoms share the space.", "Our own script averages the atoms' charges, and gives any maximum of the density on a bond between two like atoms of a non-metal or metalloid to those atoms.", "Electrons between the atoms, as in an electride, count as an atom's unless the density has a maximum there."], "caution": "The crystal's structure or ground state is in some doubt; see the notes after the results.", "values": {"mean_charges_e": {"Ca": 1.28, "Si": -2.55}, "mean_basin_volumes_Å3": {"Ca": 15.7, "Si": 46.5}}, "structure": {"cell": {"a": 5.074, "c": 6.991}, "sites": [["Ca", "2a", 0, 0, 0], ["Ca", "2c", "1/3", "2/3", 0.25], ["Si", "2d", "1/3", "2/3", 0.75]], "relaxed_in": "r²SCAN", "starting_structure": "a calculated one from the Alexandria database"}, "ground_state": {"method": "r²SCAN", "program": "our DFT code", "energy_above_hull_meV_per_atom": 54, "magnetic_order": "none"}, "notes_on_the_results": {"notes": ["The remaining notes are on the crystal's structure and ground state.", "The crystal lies 54 meV per atom above another structure of this formula, one from the Materials Project in space group Pnma."]}, "run_times": {"this_property": ["Our DFT code, r²SCAN single point with Bader charges (6 atoms, 700 k-points): 10 s on 4 vCPUs (Intel Xeon)."]}}